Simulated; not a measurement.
{"formula": "Sr2ZrTiO6", "space_group": "I4/m", "property": "elastic stiffness", "method": {"name": "r²SCAN, from the stresses under small strains with the atoms relaxed, at 0 K", "program": "dft", "known_error": "In our tests of r²SCAN on semiconductors and insulators without moments, the bulk modulus was typically 6% from the measured one (167 crystals), and the shear modulus 4%, mostly too high (57)."}, "notes": ["The remaining notes are on the crystal's structure and ground state.", "In a wide-gap oxide of Ti, V, Nb, Ta, Mo or W, the gap in r²SCAN is typically 0 to 15% below the measured edge of absorption, by our tests."], "caution": "Some of these results are doubtful; see the notes after them.", "structure": {"cell": {"a": 5.642, "c": 8.105}, "sites": [["Sr", "4d", 0, 0.5, 0.25], ["Zr", "2a", 0, 0, 0], ["Ti", "2b", 0, 0, 0.5], ["O", "4e", 0, 0, 0.2571], ["O", "8h", 0.2148, 0.3005, 0]], "relaxed_in": "r²SCAN", "starting_structure": "a calculated one from the Materials Project"}, "values": {"bulk_modulus_GPa": null, "shear_modulus_GPa": null, "young_modulus_GPa": null, "poisson_ratio": null, "elastically_stable": null, "elastic_constants_GPa": null, "density_g_per_cm3": 5.28}, "ground_state": {"method": "r²SCAN", "program": "dft", "energy_above_hull_meV_per_atom": 14, "magnetic_order": "none"}, "notes_on_the_results": {"notes": ["A strain of about 1% moves atoms by up to 0.30 Å, too far for the stresses to be taken as linear in it, so there are no reliable elastic constants. The crystal is very soft along that motion, or unstable. Atoms of the site O2, counting that element's sites in the structure's order, move furthest, one of them roughly along [012], under the strain ε₃ = −1%, ε₄ = −1.5%, ε₆ = −1.5% (x along a and y in the plane of a and b).", "A linear fit to the stresses all the same gives, in GPa, C₁₁ = 284, C₁₂ = 94.7, C₁₃ = 136, C₃₃ = 248, C₄₄ = 75.3, C₆₆ = 79.7, C₁₆ = 4.3 (atoms relaxed under strains of about 1%, x along a and y in the plane of a and b). Hill's mean of those gives a bulk modulus of 172 GPa and a shear modulus of 74.9 GPa. These numbers may be far off, and don't count as results."]}, "run_times": {"this_property": ["r²SCAN relaxation in a fixed cell for the elastic constants, 4 runs (10 atoms, 5×5×5 k-mesh): from 8 s (4 steps) to 16 s (7 steps) on 16 vCPUs (AMD EPYC), summing to 51 s."]}}